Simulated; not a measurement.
{"formula": "Mo2Ni5Pt2", "space_group": "C2/m", "property": "Bader charges", "method": {"name": "r²SCAN, with Bader's analysis of the density", "program": "our DFT code", "known_error": "In our tests on over 100 crystals, our DFT code's and VASP's mean charges of an element differed by 0.01 e in the median, and by about 0.3 e at most, in perchlorates, where our DFT code's match a calculation with all the electrons."}, "notes": ["Sites are numbered by element in the order of the structure's list, and are given only where an element's atoms differ by 0.05 e or more.", "A Bader charge is not an oxidation state: in a salt it's usually smaller, and in an alloy it also counts how the atoms share the space.", "Our own script averages the atoms' charges, and gives any maximum of the density on a bond between two like atoms of a non-metal or metalloid to those atoms.", "Electrons between the atoms, as in an electride, count as an atom's unless the density has a maximum there.", "The values leave out spin–orbit coupling."], "structure": {"cell": {"a": 11.074, "b": 3.718, "c": 5.849, "beta": 108.95}, "sites": [["Mo", "4i", 0.4362, 0, 0.6791], ["Ni", "2a", 0, 0, 0], ["Ni", "4i", 0.2173, 0, 0.3305], ["Ni", "4i", 0.3375, 0, 0.9922], ["Pt", "4i", 0.1149, 0, 0.6755]], "relaxed_in": "r²SCAN", "starting_structure": "a calculated one from the Alexandria database"}, "values": {"mean_charges_e": {"Mo": 0.93, "Ni": -0.05, "Pt": -0.81}, "charges_of_unlike_sites_e": {"Ni1": -0.14, "Ni2": -0.06, "Ni3": 0.01}, "mean_basin_volumes_Å3": {"Mo": 12.6, "Ni": 10.9, "Pt": 17.0}}, "ground_state": {"method": "r²SCAN", "program": "our DFT code", "energy_above_hull_meV_per_atom": 95, "magnetic_order": "none"}, "run_times": {"this_property": ["Our DFT code, r²SCAN single point with Bader charges (9 atoms, 784 k-points): 16 s on 16 vCPUs (AMD EPYC)."]}}